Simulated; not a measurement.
{"formula": "NdGa", "space_group": "Cmcm", "property": "plasma frequency and Fermi velocity", "method": {"name": "r²SCAN", "program": "Our DFT code and BoltzTraP2 26.3.1", "known_error": "In our tests on 28 metals, its plasma frequencies missed the measured ones by 13% in the median and were mostly too high, most of all in the magnets Fe and FeSn, at 1.7 and 2.6 times the measured."}, "notes": ["BoltzTraP2 interpolated the bands from 808 irreducible k-points. The sums over the Fermi surface are at 300 K, without spin–orbit coupling. The plasma frequency is Drude's, unscreened. All electrons are taken to have one mean free path λ, which isn't calculated. Correlations that make electrons heavier are left out.", "These are the figures of the magnetic order that is given, and can change much with that order.", "The remaining notes are on the crystal's structure and ground state.", "Nd is calculated as trivalent, with its 4f electrons held in the core, so their moment and levels are left out. Its PAW file is pslibrary's, regenerated with an added f projector that was set by agreement with VASP."], "caution": "The crystal's structure or ground state is in some doubt; see the notes after the results.", "structure": {"cell": {"a": 4.476, "b": 11.261, "c": 4.186}, "sites": [["Nd", "4c", 0, 0.1401, 0.25], ["Ga", "4c", 0, 0.4302, 0.25]], "relaxed_in": "r²SCAN", "starting_structure": "a measured one from the Crystallography Open Database"}, "values": {"plasma_frequency_eV": 2.94, "rms_fermi_velocity_1e5_m_per_s": 3.29, "resistivity_times_mean_free_path_1e-16_ohm_m2": 20.4, "lowest_plasma_frequency_eV": 2.64, "highest_plasma_frequency_eV": 3.47, "resistivity_times_mean_free_path_along_best_axis_1e-16_ohm_m2": 14.7, "resistivity_times_mean_free_path_along_worst_axis_1e-16_ohm_m2": 26.0, "spin_polarisation_of_current_percent": 19}, "ground_state": {"method": "r²SCAN", "program": "our DFT code", "energy_above_hull_meV_per_atom": 0, "magnetic_order_without_4f_moments": "ferromagnetic"}, "notes_on_the_results": {"notes": ["The plasma frequency is 3.47 eV along c, 2.64 along a and 2.64 along b, with a root mean square of 2.94.", "The resistivity times λ is 14.7 × 10⁻¹⁶ Ω m² along c, 24.8 along b and 26.0 along a, with a harmonic mean of 20.4.", "The mean plasma frequency is 2.27 eV for the majority spin and 1.88 eV for the minority spin, which add in squares. In these sums the two spins have 0.57 and 0.24 states per eV and atom, with root-mean-square velocities of 3.01 and 3.88 × 10⁵ m/s. With one relaxation time, the current's spin polarisation is 19%, in favour of the majority spin.", "The remaining notes are on the crystal's structure and ground state.", "DFT often gives a metal weak moments, outside its 4f shells, that the real one lacks, so this one's may not be real."]}, "run_times": {"this_property": ["Our DFT code, r²SCAN single point with band energies, 5 runs (4 atoms, 2,048 k-points, spin-polarised): from 18 s (bands at 320 k-points) to 33 s (bands at 808 k-points) on 16 vCPUs (AMD EPYC), summing to 2.1 min.", "BoltzTraP2, band interpolation and Boltzmann transport, 3 runs (4 atoms, 9 bands): from 6 s (132 irreducible k-points) to 7 s (808 irreducible k-points) on 4 vCPUs (Intel Xeon), summing to 19 s.", "Together these used 35 vCPU-minutes."]}}